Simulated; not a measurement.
{"formula": "SrPt2B2C", "space_group": "I4/mmm", "property": "Bader charges", "method": {"name": "r²SCAN, with Bader's analysis of the density", "program": "our DFT code", "known_error": "In our tests on over 100 crystals, our DFT code's and VASP's mean charges of an element differed by 0.01 e in the median, and by about 0.3 e at most, in perchlorates, where our DFT code's match a calculation with all the electrons."}, "notes": ["A Bader charge is not an oxidation state: in a salt it's usually smaller, and in an alloy it also counts how the atoms share the space.", "Our own script averages the atoms' charges, and gives any maximum of the density on a bond between two like atoms of a non-metal or metalloid to those atoms.", "Electrons between the atoms, as in an electride, count as an atom's unless the density has a maximum there.", "The values leave out spin–orbit coupling."], "values": {"mean_charges_e": {"Sr": 1.45, "Pt": -0.55, "B": 1.01, "C": -2.38}, "mean_basin_volumes_Å3": {"Sr": 15.8, "Pt": 19.1, "B": 5.2, "C": 16.4}}, "structure": {"cell": {"a": 3.912, "c": 10.551}, "sites": [["Sr", "2a", 0, 0, 0], ["Pt", "4d", 0, 0.5, 0.25], ["B", "4e", 0, 0, 0.3606], ["C", "2b", 0, 0, 0.5]], "relaxed_in": "r²SCAN", "starting_structure": "a calculated one from the Alexandria database"}, "ground_state": {"method": "r²SCAN", "program": "our DFT code", "energy_above_hull_meV_per_atom": 39, "magnetic_order": "none"}, "run_times": {"this_property": ["Our DFT code, r²SCAN single point with Bader charges (6 atoms, 1,125 k-points): 14 s on 4 vCPUs (AMD EPYC)."]}}